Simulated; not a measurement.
{"step": "CH2CHC(O)CHCHCHC* + O* → CH2CHC(O)CHCCHC* + OH*", "face": "Ni(111)", "about": "Part of a network of reactions for the thermal atomic layer deposition of Ni on itself. The slab was cut from the crystal at rev-vdW-DF2's lattice (a = 3.497 Å), and is 6.1 Å thick, with its lowest 50% of atoms held. It's a magnet in rev-vdW-DF2, with up to 0.7 μB on an atom, and the learned potentials that proposed its structures take no spin. In rev-vdW-DF2's tests of this slab with Cl, CO and an adatom, a finer k-mesh than the energies' moved an energy of adsorption by up to 0.01 eV (0.8%), a wider cell (where the site was the same) by 0.007 eV (0.4%), and more held layers by 0.01 eV (0.6%), where the percentages are of those energies' mean size. r²SCAN+rVV10 makes the clean slab a stronger magnet than rev-vdW-DF2 does (0.81 μB an atom against 0.65), and can stand apart on it: counted from CH₄ and H₂, it puts a C atom 0.48 eV higher, against at most 0.13 on the pure metals without spin.", "method": "Plane-wave PAW DFT in our DFT code. rev-vdW-DF2 made the structures and vibrations, from starts that learned potentials proposed, and r²SCAN+rVV10, optB88-vdW and RPBE are single points on those structures. optB88-vdW is close kin to rev-vdW-DF2, so their agreement shows little, and RPBE has no dispersion, so it binds large fragments too weakly. A star marks what is adsorbed. Each fragment is alone in its cell on a clean face, where a film that grows is crowded and rough. Energies are electronic, with no zero-point energy unless they say so. The slab is Ni64, with its lowest 32 atoms held, in a cell of 0.85 nm² by 22.5 Å, with a dipole correction. Its k-mesh is 2×2 shifted for structures and 3×3 shifted for energies, which are extrapolated from a Gaussian smearing of 0.2 eV. Each energy had a search for lower electronic states. rev-vdW-DF2's also tested for a magnet, and the other methods have spin only where it found one. Wavenumbers are with the slab held still, so by the reduced mass the stretch of a bond to one of its atoms is too low, by up to about half where that atom is much the lighter. Reactants and products are each at their lowest found, and apart, from runs that aren't among those timed here. Atoms count as bonded within 1.22 times the sum of their covalent radii plus 0.1 Å, and hollows of different stacking aren't told apart.", "search": "The learned potential PET-MAD began 18 scans and 40 guesses with the bonds half made, and refined the lowest, which it also tried at 24 other places. Another learned potential climbed from 32 copies of the lowest tops. DFT tried 3 of the lowest paths, and a lower one may exist. Moves between sites and conformers are taken to be faster than the step. One calculator jumped between all these structures, which is the likely cause of any warning on its trajectory's energy.", "known_errors": ["Against 15 barriers of small molecules on Ru, Rh, Ir and NiAl, derived from measurements (three are those of functionals that match molecular beams, one of them RPBE), the mean absolute error was 0.41 eV (46% of the mean size) in rev-vdW-DF2, 0.50 (55%) in r²SCAN+rVV10, 0.35 (39%) in optB88-vdW and 0.16 (18%) in RPBE. On average rev-vdW-DF2 put the 7 from the gas 0.56 eV (77%) too low, the 5 splittings on the surface 0.29 eV (31%) too low and the 3 recombinations 0.28 eV (22%) too high. In rev-vdW-DF2, 29 differences between them of over 0.2 eV (0.87 on average) were 58% off, and 86% had the right sign. So rev-vdW-DF2 missed our pass mark (0.2 eV and 25%, with differences under 50% off and 85% right in sign). RPBE met it. Trends between faces are barely tested. No measured case had a halogen, a precursor or a large ligand, or was on Mo or a silicide.", "A random 162 steps were searched again on PET-MAD alone, about three times as hard and from another seed. In rev-vdW-DF2 its top was over 0.1 eV lower (about 14% of a typical barrier) in 24, and that much higher in 11. Only 10 of the lower ones were converged saddles that lead to the products, and those were at most 0.5 eV lower.", "As a test of the program alone, VASP made r²SCAN+rVV10 single points on the same structures for 1099 steps of smaller fragments without spin. Its barriers differed from our DFT code's by a mean 0.004 eV (0.6% of their mean size), and by at most 0.03."], "outcome": "The top is a saddle that was converged on DFT's forces, with a negative curvature along its mode. DFT relaxations from its two sides gave the structures before and after it. Those could stop at 0.05 eV/Å, so either may be a shelf and no true minimum.", "top_above_the_reactants_eV": {"rev-vdW-DF2": 1.48, "r²SCAN+rVV10": 1.45, "optB88-vdW": 1.55, "RPBE": 1.55, "range": "0.10 eV, 7% of their mean size (0.10 eV without RPBE)"}, "reaction_energy_eV": {"rev-vdW-DF2": 0.4, "r²SCAN+rVV10": 0.24, "optB88-vdW": 0.44, "RPBE": 0.43, "range": "0.20 eV, 53% of their mean size (0.20 eV without RPBE)", "signs": "agree"}, "rates": {"about": "By transition-state theory, at kT/h over the highest in free energy of the top and the two sides, with no tunnelling, diffusion or count of equivalent paths. Where two fragments meet, a constant is per site, and is to be multiplied by both coverages. The adsorbate's atoms vibrate harmonically on a rigid slab, with imaginary modes and those under 50 cm⁻¹ raised to that, which understates the entropy of what is loosely bound.", "°C": [200, 300, 400], "forward": {"rev-vdW-DF2_zero_point_change_to_the_top_eV": -0.18, "rev-vdW-DF2_prefactor_over_the_top_at_300_°C_per_s": "9.5e+12", "log10_rate_constant_per_s": {"rev-vdW-DF2": [-1.0, 1.5, 3.3], "r²SCAN+rVV10": [-0.6, 1.8, 3.6], "optB88-vdW": [-1.7, 0.9, 2.8], "RPBE": [-1.7, 0.9, 2.8], "range": [1.1, 0.9, 0.8], "range_without_RPBE": [1.1, 0.9, 0.8]}}, "backward": {"rev-vdW-DF2_zero_point_change_to_the_top_eV": -0.12, "rev-vdW-DF2_prefactor_over_the_top_at_300_°C_per_s": "5.1e+12", "log10_rate_constant_per_s": {"rev-vdW-DF2": [2.5, 4.3, 5.6], "r²SCAN+rVV10": [1.2, 3.2, 4.6], "optB88-vdW": [2.2, 4.0, 5.3], "RPBE": [2.2, 4.0, 5.3], "range": [1.3, 1.1, 1.0], "range_without_RPBE": [1.3, 1.1, 1.0]}}}, "in_rev-vdW-DF2": {"apart": {"CH2CHC(O)CHCHCHC*": "C to 3 Ni; C to 1 Ni (×5); O to 1 Ni; C to 2 Ni", "O*": "O to 3 Ni", "CH2CHC(O)CHCCHC*": "C to 3 Ni (×2); C to 1 Ni (×4); O to 1 Ni; C to 2 Ni", "OH*": "O to 3 Ni"}, "along_the_path": {"before": {"eV_against_the_top_on_the_structures_mesh": -0.99, "parting_C4–H5_Å": 1.1, "forming_H5–O15_Å": 2.21, "bonded": "C to 3 Ni; C to 1 Ni (×5); O to 1 Ni; C to 2 Ni; O to 3 Ni"}, "top": {"eV_against_the_top_on_the_structures_mesh": 0.0, "parting_C4–H5_Å": 1.48, "forming_H5–O15_Å": 1.24, "bonded": "C to 3 Ni; C to 1 Ni (×5); H to 1 Ni; O to 1 Ni; C to 2 Ni; O to 3 Ni"}, "after": {"eV_against_the_top_on_the_structures_mesh": -0.61, "parting_C4–H5_Å": 2.69, "forming_H5–O15_Å": 0.98, "bonded": "C to 3 Ni (×2); C to 1 Ni (×4); O to 1 Ni; C to 2 Ni; O to 2 Ni"}}, "at_the_top": {"bonds_to_the_slab_Å": {"C1–Ni(s)": [1.83, 1.84, 1.92], "C2–Ni(s)": [2.09], "C4–Ni(s)": [2.07], "H5–Ni(s)": [1.8], "C6–Ni(s)": [2.06], "C8–Ni(s)": [2.29], "O9–Ni(s)": [1.92], "C10–Ni(s)": [2.01], "C12–Ni(s)": [2.16, 2.19], "O15–Ni(s)": [1.86, 1.91, 2.13]}, "own_bonds_Å": {"C1–C2": 1.42, "C2–C4": 1.45, "C4–C6": 1.44, "C6–C8": 1.47, "C8–O9": 1.32, "C8–C10": 1.46, "C10–C12": 1.45, "H5–O15": 1.24}, "bader_charge_e": -1.91, "bader_charges_e": {"C1": -0.44, "C2": -0.07, "C4": -0.29, "C6": -0.11, "C8": 0.64, "O9": -1.06, "C10": -0.11, "C12": -0.23, "O15": -0.96}, "work_function_eV": {"clean": 5.33, "with_it": 4.7}, "d_band_centre_of_the_bonded_atoms_when_clean_eV": -1.46, "moment_of_the_cell_μB": {"clean": 41.45, "with_it": 39.06}, "largest_move_of_a_slab_atom_Å": 0.15, "wavenumbers_cm-1": "1524i 91 151 167 237 289 292 302 318 338 351 397 403 415 437 463 493 500 512 580 627 638 777 815 822 853 931 1026 1069 1104 1112 1140 1166 1177 1267 1301 1328 1336 1352 1388 2835 2960 2992 3004 3072", "structure_Å": "C1 0.00 0.00 1.20; C2 0.85 -0.77 2.03; H3 1.47 -0.29 2.81; C4 0.96 -2.18 1.76; H5 -0.33 -2.90 1.72; C6 2.16 -2.90 2.10; H7 2.96 -2.39 2.66; C8 2.30 -4.35 2.00; O9 3.51 -4.87 2.02; C10 1.14 -5.23 2.01; H11 0.20 -4.85 2.41; C12 1.28 -6.66 1.83; H13 2.29 -7.08 2.05; H14 0.49 -7.28 2.28; O15 -1.35 -3.51 1.36; Ni(s) -1.24 -0.61 -0.01; Ni(s) 1.37 -0.62 0.01; Ni(s) 0.06 1.49 0.12; Ni(s) 0.08 -2.75 -0.03; Ni(s) 2.55 -2.77 0.08; Ni(s) 1.28 -4.93 0.03; Ni(s) 3.82 -4.93 0.12; Ni(s) 0.07 -7.06 0.09; Ni(s) 2.48 -7.08 0.04; Ni(s) -1.23 -4.92 0.07; Ni(s) -2.48 -2.74 0.09"}}, "run_times": ["a search for a fragment's poses with the learned potential PET-MAD (78 atoms): 829 s on 16 vCPUs (AMD EPYC).", "a search for a step's saddles with the learned potential PET-MAD (79 atoms): 1,775 s on 16 vCPUs (AMD EPYC).", "rev-vdW-DF2 search for a saddle and its ends in our DFT code, with the learned potential PET-MAD choosing the steps (79 atoms): 954 s on 16 vCPUs (AMD EPYC).", "rev-vdW-DF2 relaxation of a slab in our DFT code (64 atoms): 78 s on 16 vCPUs (AMD EPYC).", "rev-vdW-DF2 single point on a slab in our DFT code, with a search for lower electronic states, 3 runs (64 to 79 atoms): 145 to 190 s each on 16 vCPUs (AMD EPYC, Intel Xeon).", "r²SCAN+rVV10 single point on a slab in our DFT code, with a search for lower electronic states, 2 runs (64 to 79 atoms): 490 to 550 s each on 16 vCPUs (AMD EPYC, Intel Xeon).", "optB88-vdW single point on a slab in our DFT code, with a search for lower electronic states, 2 runs (64 to 79 atoms): 158 to 533 s each on 16 vCPUs (AMD EPYC, Intel Xeon).", "RPBE single point on a slab in our DFT code, with a search for lower electronic states, 2 runs (64 to 79 atoms): 316 to 381 s each on 16 vCPUs (Intel Xeon).", "searches for saddles and their ends with a learned potential, and not DFT (79 atoms): 10 s on one shared H100.", "rev-vdW-DF2 force constants of an adsorbate by finite differences in our DFT code, 3 runs (79 atoms): 640 to 1,799 s each on 16 vCPUs (AMD EPYC, Intel Xeon)."]}